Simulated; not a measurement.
{"formula": "Pt3Ga5Ge", "space_group": "C2/c", "property": "relaxed structure and formation energy", "method": {"name": "r²SCAN", "program": "our DFT code", "known_error": "On alloys and other crystals with few anions or none in our tests, it missed measured formation enthalpies by 0.05 eV per atom and volumes by 1.5% on average. Its competing phases and elements may have used any of our builds. Put on one zero, their energies agreed within 0.13 meV per atom in nine of ten, but about one magnetic run in fifty ended in another state."}, "notes": ["A learned potential took the relaxation's first steps, and DFT finished it. No distortion of lower symmetry was looked for, except any that an order of spins or orbitals brings, so the crystal may be unstable against one.", "The values with spin–orbit coupling rest on a further run, with no atom moved. All the others leave it out. In our tests on six compounds, our DFT code and VASP differed by 0.01 eV per atom on average in the coupling's effect on the formation energy.", "The hull is built from a list of measured and predicted phases of these elements, in the same method. Most of those were relaxed by a learned potential and then loosely by DFT, which in a few left the potential's cell as it was.", "In our tests the cohesive energies of 22 transition metals missed by 0.4 eV per atom on average, and a compound carries its elements' errors in proportion.", "The states at the Fermi level are averaged over about 0.1 eV.", "A label such as Pt1 counts that element's sites, in the structure's order.", "The formation energy is relative to fcc Pt, α-Ga and diamond Ge.", "Our list of phases has no other structure of this formula, so none was compared."], "values": {"formation_energy_eV_per_atom": -0.578, "energy_above_hull_meV_per_atom": 4, "cohesive_energy_eV_per_atom": 4.48, "band_gap_eV": 0.0, "states_at_fermi_level_per_eV_per_atom": 0.4, "unenhanced_sommerfeld_coefficient_mJ_per_K2_per_mol_of_atoms": 0.95, "density_g_per_cm3": 10.61, "volume_Å3_per_atom": 17.5, "magnetic_order": "none", "formation_energy_with_spin_orbit_eV_per_atom": -0.568, "band_gap_with_spin_orbit_eV": 0.0, "states_at_fermi_level_with_spin_orbit_per_eV_per_atom": 0.41, "dimensions_of_bonding": 3, "is_polar": false, "nearest_neighbours_Å": {"Pt–Ge": 2.55, "Pt–Ga": 2.57}, "neighbours": {"Pt1": "2 Ge at 2.55 Å and 6 Ga (2 at 2.58 and 4 at 2.59 Å)", "Pt2": "1 Ge at 2.56 Å and 7 Ga (3 at 2.57, 3 at 2.58 and 1 at 2.59 Å)", "Ga1": "4 Pt (2 at 2.57 and 2 at 2.58 Å), 2 Ge at 2.96 and 3.00 Å and 4 Ga (2 at 2.96 and 2 at 2.97 Å)", "Ga2": "4 Pt (2 at 2.58 and 2 at 2.59 Å), 5 Ga at 2.90 to 3.00 Å and 1 Ge at 3.01 Å", "Ga3": "4 Pt (2 at 2.57, 1 at 2.58 and 1 at 2.59 Å), 5 Ga at 2.93 to 3.00 Å and 1 Ge at 2.99 Å", "Ge": "4 Pt (2 at 2.55 and 2 at 2.56 Å) and 6 Ga at 2.96 to 3.01 Å"}, "lowest_mixture_of_other_formulas": [{"formula": "PtGa2", "space_group": "Fm-3m", "share_of_atoms": 0.667, "formation_energy_eV_per_atom": -0.63, "structure_is_from": "the Materials Project"}, {"formula": "PtGaGe", "space_group": "F-43m", "share_of_atoms": 0.333, "formation_energy_eV_per_atom": -0.486, "structure_is_from": "OQMD"}], "energy_above_that_mixture_meV_per_atom": 4}, "structure": {"cell": {"a": 13.308, "b": 5.958, "c": 8.379, "beta": 108.48}, "sites": [["Pt", "4a", 0, 0, 0], ["Pt", "8f", 0.1646, 0.4951, 0.3325], ["Ga", "4e", 0, 0.748, 0.25], ["Ga", "8f", 0.1689, 0.2462, 0.0815], ["Ga", "8f", 0.1679, 0.2497, 0.5871], ["Ge", "4e", 0, 0.2447, 0.25]], "relaxed_in": "r²SCAN", "before_relaxation": {"source": "a calculated one from the Alexandria database", "space_group": "C2/c", "cell": {"a": 13.373, "b": 6.017, "c": 8.609, "beta": 108.73}, "sites": [["Pt", "4a", 0, 0, 0], ["Pt", "8f", 0.1652, 0.4969, 0.3328], ["Ga", "4e", 0, 0.7527, 0.25], ["Ga", "8f", 0.1684, 0.2517, 0.0824], ["Ga", "8f", 0.1676, 0.2546, 0.5861], ["Ge", "4e", 0, 0.2421, 0.25]]}}, "notes_on_the_results": {"notes": ["The relaxed crystal is itself among the listed phases, one from Alexandria.", "No lower state came from starting with parallel or opposed spins."]}, "run_times": {"relaxation_and_ground_state": ["The learned potential PET-MAD, first guess at the structure, which DFT may not use (18 atoms): 13 s on 4 vCPUs (AMD EPYC).", "Our DFT code, r²SCAN single point (18 atoms, 36 k-points, spin-polarised): 28 s on 4 vCPUs (AMD EPYC).", "Our DFT code, r²SCAN single point, 11 runs: from 11 s to 39 s (both of those: 18 atoms, 120 k-points, spin-polarised, light settings) on 16 vCPUs, summing to 3.8 min.", "Our DFT code, r²SCAN relaxation, 2 runs (18 atoms, 5 steps): 18 s (135 k-points) and 45 s (288 k-points) on 16 vCPUs.", "Our DFT code, r²SCAN single point with band energies (18 atoms, 180 k-points, bands at 206 k-points): 38 s on 16 vCPUs (AMD EPYC).", "Our DFT code, r²SCAN single point with density of states (18 atoms, 60 k-points, 480-point k-mesh for the density of states): 19 s on 16 vCPUs (AMD EPYC).", "Our DFT code, r²SCAN+SOC single point with density of states (18 atoms, 60 k-points, 480-point k-mesh for the density of states): 78 s on 16 vCPUs (AMD EPYC).", "Together these used 1.9 vCPU-hours."]}}